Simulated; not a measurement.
{"formula": "TiNiRh2", "space_group": "P4/mmm", "property": "magnetic ground state among collinear orders", "method": {"name": "r²SCAN", "program": "dft", "known_error": "On metals of V to Ni other than oxides and halides in our tests, it told rightly whether a magnet has a net moment or is an antiferromagnet in 82 of 96, made strong magnets' net moments 14% too large on average, and gave moments to 13 of 22 that have no magnetic order. Its competing phases and elements may have used any of our builds. Put on one zero, their energies agreed within 0.13 meV per atom in nine of ten, but about one magnetic run in fifty ended in another state."}, "notes": ["The moments are spins alone, and a site's is that within a sphere whose radius is about 0.4 of its atom's shortest bond.", "Plain r²SCAN's moments in the antiferromagnetic metals that we tested were about right where the measured ones are large, but 1 to 2 μB too high where those are about 2 μB or less. Plain r²SCAN also gives moments, small or large, to many metals that have no magnetic order."], "caution": "Some of these results are doubtful; see the notes after them.", "structure": {"cell": {"a": 3.824, "c": 3.594}, "sites": [["Ti", "1a", 0, 0, 0], ["Ni", "1c", 0.5, 0.5, 0], ["Rh", "2e", 0, 0.5, 0.5]], "relaxed_in": "r²SCAN", "starting_structure": "a calculated one from the Alexandria database"}, "values": {"magnetic_order": "antiferromagnetic", "kind_of_order_is_decided_in_this_method": false, "net_moment_μB_per_formula_unit": 0.0, "site_moments_μB": {"Ti": [0.04, -0.04], "Ni": [0.28, -0.28], "Rh": [0.13, -0.13, 0.0]}, "list_of_orders": [{"order": "spins opposed in half of the Ni–Ni pairs at 3.59 Å and all of the Ni–Rh pairs at 5.72 Å", "energy_meV_per_magnetic_atom": -3.3}, {"order": "parallel spins", "energy_meV_per_magnetic_atom": -1.7}, {"order": "parallel spins (0.4 μB on Ni and 0.2 μB on Rh)", "energy_meV_per_magnetic_atom": -0.3}, {"order": "no moments", "energy_meV_per_magnetic_atom": 0}]}, "ground_state": {"method": "r²SCAN", "program": "dft", "energy_above_hull_meV_per_atom": 3}, "notes_on_the_results": {"notes": ["By their coarse meshes of k-points, the list's energies can be several meV off.", "The magnetic order is undecided, since the lowest states are too close to rank with confidence. One of them has a net moment of 0.4 μB per formula unit, and the values are for another. Spins are opposed in half of the Ni–Ni pairs at 3.59 Å and in none at 3.82 Å. The spins form (001) layers 3.6 Å apart, two up and two down. Only some starts reach its moments, and DFT often gives such a metal moments that the real one lacks, so this one's may not be real.", "This is the lowest state found from nine collinear starts. The list's distances and energies, per Ni, are from rougher runs with fewer k-points, on the structure relaxed from parallel spins. The order that ends lowest has half of Ni–Ni at 3.59 Å opposed. With the full k-points, and relaxed only where that promised a gain, this state lies 1.1 meV per Ni below the state without moments. Relaxing this order promised next to no gain, so its structure is the one to which the parallel start relaxed."]}}